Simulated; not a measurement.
{"formula": "AuS", "space_group": "C2/m", "property": "one free layer's structure and bands, and the energy to peel it off the crystal", "method": {"name": "r²SCAN+rVV10, with HSE06 for the gap that is marked so", "program": "dft", "known_error": "In our tests its exfoliation energies lay within the wide scatter of measurements for three crystals and 35% under the one measurement for a fourth, the gaps of 11 monolayers were on average a fifth narrower than tunnelling spectra give on a substrate (which itself narrows them), and the ionisation energies of three dichalcogenides were within 0.15 eV of the usual values on a substrate, so that with the narrow gaps their affinities came out 0.4 to 0.6 eV too large, while wide-gap BN's ionisation energy was 1.5 eV too small. Those tests were all without HSE06."}, "notes": ["Energies are for each Å² that the layer has in the crystal.", "X lies along the layer's a, and Y along its b.", "The layer's other figures leave out spin–orbit coupling.", "The layer was relaxed with about 14 Å of vacuum between its images, keeping its symmetry, and wasn't tested for distortions or unstable vibrations. Its cell is converged to about 0.3% by its stress, with any steps made between relaxations in fixed cells.", "The space group and the ground state are the bulk crystal's, as are the sizes of the errors in the later notes, though their warnings about the method hold for the layer too."], "caution": "Some of these results are doubtful; see the notes after them.", "structure": {"free_layer": {"layer_group_in_its_standard_setting": "p2/m11", "cell": {"a": 3.481, "b": 5.969, "gamma": 90.0}, "columns": ["element", "x", "y", "height_Å"], "atoms": [["Au", 0.0, 0.0, 0.0], ["Au", 0.5, 0.5, 0.0], ["S", 0.0, 0.6751, -1.216], ["S", 0.0, 0.3249, 1.216]], "relaxed_in": "r²SCAN+rVV10"}, "bulk_crystal": {"cell": {"a": 8.185, "b": 3.503, "c": 6.198, "beta": 103.96}, "sites": [["Au", "2a", 0, 0, 0], ["Au", "2d", 0, 0.5, 0.5], ["S", "4i", 0.1454, 0, 0.7253]], "relaxed_in": "r²SCAN+rVV10", "starting_structure": "a calculated one from the Open Quantum Materials Database"}}, "values": {"exfoliation_energy_meV_per_Å2": 25.6, "exfoliation_energy_meV_per_atom": 139, "layer_band_gap_eV": 1.52, "layer_gap_is_direct": false, "layer_least_direct_gap_eV": 1.98, "layer_valence_top_at": "S", "layer_conduction_bottom_at": "a point 0.6 of the way from Γ to X", "layer_band_gap_hse06_eV": 2.14, "layer_band_gap_with_spin_orbit_eV": 1.46, "layer_ionisation_energy_eV": 6.3, "layer_electron_affinity_eV": 4.78, "layer_magnetic_order": "none", "layer_thickness_between_outermost_nuclei_Å": 2.43, "layer_strain_when_freed_percent": {"least": -3.7, "greatest": -0.6}, "layer_spacing_in_the_crystal_Å": 3.97, "shortest_contact_between_layers_Å": 3.46}, "ground_state": {"method": "r²SCAN+rVV10", "program": "dft", "energy_above_hull_meV_per_atom": 0, "magnetic_order": "none"}, "notes_on_the_results": {"notes": ["Where the edges lie is less sure than the gap, since other valleys may come close.", "In HSE06, by the DFT code, at the same positions and without spin–orbit coupling, the layer's gap is 2.14 eV, indirect by 0.46 eV. The crystal's gap in HSE06 is 0.97 eV.", "In the DFT code's r²SCAN+rVV10, the layer's gap is 1.46 eV with spin–orbit coupling and 1.52 eV without.", "The shortest contact between the crystal's layers is Au–S, which may be partly a chemical bond, unlike those in the van der Waals crystals of our tests.", "The remaining notes are on the crystal's structure and ground state.", "At its size, the gap in r²SCAN+rVV10 is typically 20 to 40% too narrow, by our tests, and can be under half the real one."]}, "run_times": {"this_property": ["r²SCAN+rVV10 single point, 6 runs (4 atoms): from 11 s (18 k-points) to 29 s (450 k-points) on 4 vCPUs, summing to 1.7 min.", "r²SCAN+rVV10 relaxation in a fixed cell, 6 runs (4 atoms, 45 k-points, cell with vacuum): from 31 s (3 steps) to 39 s (5 steps) on 4 vCPUs (Intel Xeon), summing to 3.5 min.", "r²SCAN+rVV10 single point with band energies, 8 runs (4 atoms, 28 k-points, cell with vacuum): from 12 s (bands at 15 k-points) to 27 s (bands at 61 k-points) on 4 vCPUs, summing to 2.6 min.", "HSE06 single point with band energies, 2 runs (4 atoms, bands at 7 k-points): 32 s (192 k-points) and 57 s (30 k-points) on 16 vCPUs.", "r²SCAN+rVV10+SOC single point with band energies (4 atoms, 18 k-points, bands at 16 k-points): 11 s on 16 vCPUs (AMD EPYC).", "Together these used 58 vCPU-minutes."]}}